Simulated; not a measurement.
{"step": "Si–H + H in a bond of the channel → bare Si + H₂, in a cell of charge +1", "site": "a dangling bond on Si, backed by two C and one O", "place": "0.8 Å into the 3C-SiC from interface 1, 3C-SiC(001) under SiO₂", "stack": "SiO₂ on 3C-SiC(001)", "series": ["H that takes the H off one passivated site (at H171, a dangling bond on Si, backed by two C and one O) in a stack of SiO₂ on 3C-SiC(001), by that H"], "model": "The clean cell has 270 atoms and is 11.1 × 11.1 Å in the plane. It repeats 14 Å of 3C-SiC and 11 Å of amorphous SiO₂, with no vacuum. In the plane the 3C-SiC has r²SCAN's lattice constant (a = 4.357 Å). The film is one small, fully bonded network of about 2.2 g/cm³, which stands in for the glass. Interface 1 has 24 Si–O bonds to the film. Interface 2 has 25 Si–O bonds to the film. The cell is one of 48 networks that were annealed by switching bonds under a model of springs, with four H atoms on chosen sorts of site. The learned potential PET-MAD relaxed the lowest, and r²SCAN chose among eight for a low energy, a clean gap, a small field in the channel and a usual density. The cell was aged until 47 anneals and pushes with PET-MAD proposed nothing that r²SCAN put 0.01 eV lower. r²SCAN then relaxed its atoms and its period. A real interface has many local structures, and this is only one.", "method": "Plane-wave PAW DFT in our DFT code, with waves that fade out about a cutoff of 510 eV and end at 561, the one k-point (¼, ¼, ¼) and 0.01 eV of Gaussian smearing. A model of springs sketched routes for this step, with its possible partners and the sides from which they meet. PET-MAD and another learned potential followed those, and proposed 8 routes. The meta-GGA r²SCAN took a single point at each one's top, and relaxed the ends of the lowest 5, with all atoms free in a fixed lattice. It ran a climbing-image nudged elastic band of five inner images on 2 of them, and the one with about the lowest top is given, with a preference for the named bonds and for low ends. The screened hybrid HSE06 then relaxed that route's ends and band again. The values in the double range-separated hybrid HISS are single points on HSE06's structures. A charge's periodic images are removed by this study's own solution of Komsa and Pasquarello's model for layered dielectrics. A band edge is the bulk's in the same functional, lined up by the potential in its layer. Every functional's start, top and end were solved with a search for lower electronic states. This is one step at one site of one model, and another mechanism can be lower. The energies have no vibrations, tunnelling or temperature.", "known_errors": "Against 10 measured activation energies of H₂'s reaction with dangling bonds and of the H's loss, with zero-point terms, HSE06 was 0.35 eV off on average (16% of their size). That missed our marks, but beat predicting no change between like cases. The others' mean misses were: HISS 0.36 eV (17%), r²SCAN 0.39 eV (18%). At the Si and Ge of a channel, its barriers counted from H₂ in the gas were on average 0.33 eV too low (21%), and its energies to free an H atom 0.48 eV too high (18%). Some of the measured barriers count from H₂ dissolved in the oxide, which could move that first error by 0.1 eV (6%) either way. Those are all in Si, SiGe, SiC or SiO₂, and no other material's, passivant's or step's energy was checked. This stack's HSE06 barrier for electrons from the valence edge of 3C-SiC into amorphous SiO₂, as a mean over its interfaces, is 0.64 eV (11%) under one laboratory's measurement. In 162 cases drawn at random, a wider search from another seed found a top over 0.1 eV lower in r²SCAN for 11, by up to 1.05 eV (65% of its barrier). In 124 cases, VASP's r²SCAN barrier on the same structures differed by 0.01 eV on average (0.9%). A site alone was relaxed once from the clean stack's structure, with no search for lower forms. ", "notes": ["In HSE06 and r²SCAN H272 starts on C148 alone, and not midway in a bond.", "In HSE06 the program warned that an end may lie above its minimum, which would make the barrier from it too low.", "In HSE06 the path passes a well of at least 0.60 eV, so it is more than one step, and only one of its tops was climbed.", "In r²SCAN the path passes a well of at least 0.40 eV, so it is more than one step, and only one of its tops was climbed."], "conventions": "The reaction energy is the end's less the start's. Each is this route's own local minimum, with the reactants or the products side by side, and their lowest form can lie well under it. Atoms keep their numbers in the clean stack, but for added ones and the site's own H, which follow those, and z runs across the layers. Each near atom is given in one periodic image, so a bond may cross the cell's edge. An IAO charge is an atom's charge in our DFT code's intrinsic atomic orbitals. This thin cell's gap is wider than the bulk's, so it can hold a carrier on atoms that it would leave in a thick layer.", "bonds_in_HSE06": {"broken": ["C148–H272", "Si159–H271", "Si160–O232"], "formed": ["C148–Si160", "H271–H272"]}, "barrier_eV": {"HSE06": 1.49, "HISS": 1.73, "r²SCAN": 1.41}, "reverse_barrier_eV": {"HSE06": 1.29, "HISS": 1.33, "r²SCAN": 1.35}, "reaction_energy_eV": {"HSE06": 0.2, "HISS": 0.4, "r²SCAN": 0.05}, "eV over the neutral dangling bond alone, H₂ in the gas and a hole at the valence edge of 3C-SiC": {"start": {"HSE06": -1.85, "HISS": -2.35, "r²SCAN": -1.32}, "top": {"HSE06": -0.36, "HISS": -0.61, "r²SCAN": 0.08}, "end": {"HSE06": -1.65, "HISS": -1.94, "r²SCAN": -1.27}}, "agreement_of_the_functionals": {"spread_of_the_barrier": "0.32 eV, or 21% of HSE06's barrier", "all_give_the_reaction_energy_one_sign": true}, "paths": {"HSE06": {"distance_along_it_angstrom": [0.0, 2.32, 4.72, 5.25, 7.44, 9.79, 12.61], "uncorrected_energy_eV": [0.0, 1.5, 0.7, 0.64, 1.24, 0.51, 0.23], "lengths_angstrom": {"C148–Si160": [3.42, 1.98, 1.9, 1.88, 1.9, 1.89, 1.89], "C148–H272": [1.09, 1.64, 3.95, 3.85, 4.18, 5.68, 7.44], "Si159–H271": [1.46, 1.59, 1.77, 2.07, 2.24, 3.24, 4.58], "Si160–O232": [1.81, 3.18, 3.29, 3.29, 3.3, 3.35, 3.35], "Si160–H272": [2.39, 2.0, 3.32, 3.17, 3.82, 5.43, 6.1], "H271–H272": [2.36, 0.93, 0.8, 0.96, 0.75, 0.74, 0.74]}}, "r²SCAN": {"distance_along_it_angstrom": [0.0, 1.58, 2.69, 5.16, 6.92, 9.84, 12.38], "uncorrected_energy_eV": [0.0, 0.62, 1.42, 0.65, 1.05, 0.27, 0.08], "lengths_angstrom": {"C148–Si160": [3.42, 2.56, 1.98, 1.9, 1.9, 1.89, 1.89], "C148–H272": [1.09, 1.13, 1.67, 4.02, 3.94, 5.8, 7.49], "Si159–H271": [1.46, 1.45, 1.59, 1.78, 2.02, 3.32, 4.58], "Si160–O232": [1.82, 2.84, 3.19, 3.3, 3.3, 3.36, 3.36], "Si160–H272": [2.39, 1.84, 2.0, 3.32, 3.59, 5.57, 6.19], "H271–H272": [2.36, 1.96, 0.91, 0.8, 0.76, 0.74, 0.74]}}}, "hydrogen's_vibrations_in_r²SCAN": {"moving_atoms_with_all_others_held": ["H271", "H272"], "harmonic_modes_per_cm": {"start": [775, 848, 854, 869, 2349, 2988], "top": ["648i", 663, 1009, 1163, 1754, 2065], "end": [120, 178, 227, 287, 428, 4426]}, "zero_point_energy_to_add_eV": {"barrier": {"H": -0.126, "D": -0.089}, "reverse_barrier": {"H": 0.061, "D": 0.043}, "reaction_energy": {"H": -0.187, "D": -0.132}}}, "rates": {"about": "Estimates as (kT/h) exp(−barrier/kT), with any zero-point term above, and with no entropy or tunnelling. They are for atoms that already lie as at that end, so the supply of a reactant isn't in them. A barrier under 0.15 eV has none, nor has a path with no top between its ends, or an end that is held or that lies over a dip. The isotope ratio is from the harmonic partition functions of the modes above. An error of 0.1 eV is a factor of 18 at 125 °C, and of 6 at 400 °C.", "forward at 125 °C": {"log10_per_second": {"HSE06": -4.3, "HISS": -7.4, "r²SCAN": -3.3}, "spread_in_decades": 4.1, "rate_over_that_with_D_for_every_moving_H": 3.2}, "forward at 400 °C": {"log10_per_second": {"HSE06": 2.9, "HISS": 1.1, "r²SCAN": 3.5}, "spread_in_decades": 2.4, "rate_over_that_with_D_for_every_moving_H": 2.2}, "reverse at 125 °C": {"log10_per_second": {"HSE06": -4.2, "HISS": -4.7, "r²SCAN": -4.9}, "spread_in_decades": 0.7, "rate_over_that_with_D_for_every_moving_H": 1.6}, "reverse at 400 °C": {"log10_per_second": {"HSE06": 3.0, "HISS": 2.7, "r²SCAN": 2.6}, "spread_in_decades": 0.4, "rate_over_that_with_D_for_every_moving_H": 1.8}}, "electrons_in_HSE06": {"gap of 3C-SiC, eV": 2.22, "start": {"iao_charges": {"H271": -0.15, "H272": 0.16, "Si159": 1.19, "C148": -0.99, "Si160": 1.61}}, "top": {"iao_charges": {"H271": -0.04, "H272": 0.2, "Si159": 1.3, "C148": -1.04, "Si160": 1.46}, "localised orbitals over the valence edge of 3C-SiC": [{"eV": 3.29, "spin": "both", "filling": 0.0, "largest_shares": {"H272": 0.1, "H271": 0.08, "Si159": 0.07, "Si135": 0.06}}]}, "end": {"iao_charges": {"H271": 0.0, "H272": 0.0, "Si159": 1.42, "C148": -1.09, "Si160": 1.45}, "localised orbitals over the valence edge of 3C-SiC": [{"eV": 2.29, "spin": "both", "filling": 0.0, "largest_shares": {"Si159": 0.26, "C146": 0.06, "C144": 0.05, "O225": 0.05}}]}}, "ends_in_HSE06": {"start": [{"atom": "H271", "bonds_angstrom": {"Si159": 1.46}}, {"atom": "H272", "bonds_angstrom": {"C148": 1.089}}, {"atom": "Si159", "bonds_angstrom": {"H271": 1.46, "O226": 1.62, "C144": 1.861, "C146": 1.861}, "bond_angles_degrees": [104.0, 108.4, 109.2, 111.2, 112.0, 112.0]}, {"atom": "C148", "bonds_angstrom": {"H272": 1.089, "Si132": 1.888, "Si161": 1.89, "Si135": 1.919}, "bond_angles_degrees": [106.2, 106.4, 106.8, 107.5, 108.1, 121.3]}, {"atom": "Si160", "bonds_angstrom": {"O225": 1.572, "O211": 1.592, "O232": 1.811, "C149": 1.896}, "bond_angles_degrees": [85.3, 104.7, 105.0, 110.8, 122.5, 124.5]}], "end": [{"atom": "H271", "bonds_angstrom": {"H272": 0.742}}, {"atom": "H272", "bonds_angstrom": {"H271": 0.742}}, {"atom": "Si159", "bonds_angstrom": {"O226": 1.577, "C146": 1.786, "C144": 1.789}, "bond_angles_degrees": [110.3, 114.4, 121.5]}, {"atom": "C148", "bonds_angstrom": {"Si160": 1.888, "Si132": 1.906, "Si161": 1.923, "Si135": 1.949}, "bond_angles_degrees": [103.1, 103.8, 105.0, 111.2, 114.8, 117.0]}, {"atom": "Si160", "bonds_angstrom": {"O225": 1.631, "O211": 1.635, "C148": 1.888, "C149": 1.893}, "bond_angles_degrees": [102.9, 108.7, 109.5, 110.6, 112.3, 112.7]}]}, "near_atoms_in_HSE06_angstrom": {"start": {"H272": [1.06, 0.75, -0.37], "H271": [0.0, -0.99, 0.81], "C148": [0.6, 1.48, -1.03], "Si160": [2.83, -0.47, 0.69], "Si159": [-0.96, -1.65, -0.07], "Si132": [-0.6, 0.53, -2.12], "O225": [2.05, -0.83, 2.0], "C144": [-1.88, -0.4, -1.11], "O224": [-2.02, 0.58, 1.43], "Si161": [0.02, 2.89, 0.09], "C149": [2.52, -1.27, -1.0], "Si169": [-2.9, 0.62, 0.08], "C146": [-0.08, -2.91, -1.12], "Si133": [1.17, -2.02, -2.15], "O226": [-2.13, -2.4, 0.76], "Si179": [1.08, -0.49, 3.28], "O215": [0.13, 0.76, 2.97], "O211": [3.2, 1.07, 0.85], "Si135": [1.97, 2.18, -2.18], "O266": [0.2, -1.82, 3.35], "O249": [1.36, 3.58, 0.71], "Si142": [-3.13, -1.24, -2.2], "Si164": [3.32, -2.72, -0.17], "O247": [-4.25, -0.07, 0.75], "Si131": [-1.42, -3.78, -2.12], "Si166": [4.21, 1.84, -0.16], "Si168": [-3.45, -3.12, 0.14], "O232": [4.32, -1.5, 0.73], "O237": [-4.39, -3.13, 1.5], "O260": [-3.06, 0.26, 5.26], "O219": [4.0, -1.69, 4.34]}, "top, those over 0.1 Å from the start": {"H272": [0.0, 0.0, 0.0], "H271": [-0.1, -0.72, 0.58], "C148": [0.69, 1.26, -0.78], "Si160": [1.98, 0.15, 0.23], "Si159": [-1.06, -1.68, -0.25], "O225": [1.5, -0.38, 1.68], "O224": [-1.94, 0.66, 1.31], "Si161": [0.08, 2.83, 0.21], "Si179": [0.91, -0.44, 3.19], "O215": [-0.25, 0.67, 3.34], "O266": [0.26, -1.91, 3.2], "Si164": [3.35, -2.53, -0.05], "O232": [4.53, -1.67, 0.73], "O237": [-4.25, -3.14, 1.58]}, "end, those over 0.1 Å from the start": {"H272": [-4.56, -1.07, 3.69], "H271": [-4.1, -1.34, 3.16], "C148": [0.74, 1.36, -0.94], "Si160": [1.8, 0.16, 0.07], "Si159": [-1.06, -1.74, -0.23], "O225": [1.01, -0.44, 1.37], "Si161": [0.1, 2.81, 0.15], "Si179": [0.84, -0.48, 3.02], "O215": [-0.26, 0.65, 3.37], "O211": [3.03, 1.0, 0.75], "O266": [0.26, -1.97, 3.15], "Si164": [3.34, -2.53, -0.06], "Si166": [4.16, 1.76, -0.12], "O232": [4.52, -1.69, 0.72], "O237": [-4.26, -3.17, 1.58]}}, "other_routes_in_r²SCAN": ["Its top lies 0.00 eV over the given one's, and in it Si159–H271 doesn't change as named."], "run_times": ["r²SCAN relaxation in our DFT code (270 atoms): 36 s on 16 vCPUs (AMD EPYC).", "r²SCAN single point with a search for lower states in our DFT code, 5 runs (269 to 271 atoms): 91 to 575 s each on 16 vCPUs (AMD EPYC, Intel Xeon).", "sketches of the reaction's routes from a model of springs: 4 s on 2 vCPUs (AMD EPYC).", "searches for saddles and their ends with a learned potential, and not DFT (271 atoms): 103 s on one shared H100.", "r²SCAN single point in our DFT code, 8 runs (271 atoms): 37 to 102 s each on 16 vCPUs (AMD EPYC 9755, Intel Xeon, Intel Xeon Platinum 8488C).", "r²SCAN relaxation of a reaction's end in our DFT code, 11 runs (269 to 271 atoms): 68 to 157 s each on 16 vCPUs (AMD EPYC, AMD EPYC 9755, Intel Xeon, Intel Xeon 6975P-C).", "search of the reaction's routes with the learned potential PET-MAD (271 atoms): 863 s on 16 vCPUs (Intel Xeon).", "r²SCAN elastic band in our DFT code, 2 runs (271 atoms): 851 to 1,353 s each on 16 vCPUs (Intel Xeon).", "HSE06 relaxation in our DFT code (270 atoms): 219 s on 16 vCPUs (AMD EPYC).", "HSE06 single point with a search for lower states in our DFT code (270 atoms): 30 s on one H200.", "HSE06 relaxation of a reaction's end in our DFT code, 3 runs (269 to 271 atoms): 175 to 723 s each on 16 vCPUs (AMD EPYC, Intel Xeon).", "HSE06 elastic band in our DFT code (271 atoms): 2,949 s on 32 vCPUs (AMD EPYC).", "HSE06 single point with a search for lower states in our DFT code, 3 runs (271 atoms): 439 to 594 s each on 32 vCPUs (AMD EPYC).", "HSE06 single point with a search for lower states in our DFT code (269 atoms): 29 s on one H100.", "HISS single point with a search for lower states in our DFT code, 3 runs (271 atoms): 494 to 1,000 s each on 32 vCPUs (AMD EPYC, Intel Xeon).", "HISS single point with a search for lower states in our DFT code (270 atoms): 49 s on one H200.", "HISS single point with a search for lower states in our DFT code (269 atoms): 43 s on one H100.", "r²SCAN displacements of hydrogen in our DFT code, 3 runs (271 atoms): 357 to 735 s each on 16 vCPUs (Intel Xeon)."]}